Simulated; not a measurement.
{"material": "amorphous La₂Si₂O₇ on InP", "family": "amorphous insulators on silicon, germanium and other cubic channels", "design": {"channel": "InP", "host": "La", "guest": "Si", "share": 0.5, "nitrogen": 0}, "what": "one cell of amorphous La₂Si₂O₇", "formula": "La18O63Si18", "method": "Quenched from the melt with the learned potential PET-MAD, which also gave the vibrations, and relaxed with its cell in r²SCAN (our DFT code). The gap with vibrations is from one snapshot, so its difference from the gap at rest is noisy. A gap is at Γ. It passes over one filled level for every 20 anions, and up to as many empty ones that are spread over fewer than ten atoms. The optical permittivity is from r²SCAN in VASP.", "check_against_measurements": {"summary": "This method failed its check, against internal photoemission from one group on 12 channels and photoemission from seven groups on silicon. Between channels, a change in the insulator's conduction edge over the channel's valence edge was 0.68 eV off (root mean square), where 0.5 was allowed and predicting no change gives 0.70. A change of insulator was 0.69 eV off for electrons, against 0.64, and 0.87 for holes, against 0.92. Without silica, both were about twice as far off as predicting no change. Against internal photoemission, the conduction edges of insulators other than silica lay 0.5 eV too low on silicon, on average, and 0.5 eV too high on germanium. Barriers for holes were 0.7 eV too high on average, and Al₂O₃'s and HfO₂'s on silicon 0.9 to 2.3 eV too high. Nine of the alloy channels weren't compared, SiGe among them. The channel's gap, which the barrier for electrons subtracts, is unchecked, as are the density, the permittivity and the bonds.", "properties": {}}, "caveats": ["By our own rule, a cell is partly crystallised if its cations' strongest Bragg peak is over half a perfect crystal's. Glassy ones have 0.15 to 0.4 of it, and some lie between.", "The hybrid's gaps of these glasses can miss those of real films by about 2 eV either way. Silica's is 9.9 eV against a measured 8.9 (Afanas'ev and Stesmans, 2000)."], "quench_ps": 13.8, "partly_crystallised": false, "density_g_cm3": 4.399, "optical_permittivity_zz": 3.083, "gap_ev": {"r2scan": 4.722, "hse06": 5.649, "dielectric_dependent_pbe0": 7.061, "dielectric_dependent_pbe0_with_vibrations": 6.791}, "cations": {"La": {"anions_around": 7.167, "median_bond_angstrom": 2.536}, "Si": {"anions_around": 4.0, "median_bond_angstrom": 1.632}}, "largest_force_left_ev_angstrom": 0.045, "structure_from_learned_potential": {"lattice_angstrom": [[11.488, 0.0, 0.0], [0.0, 11.488, 0.0], [0.0, 0.0, 11.488]], "sites_fractional": [["O", 0.4799, 0.7669, 0.2128], ["La", 0.3561, 0.9084, 0.817], ["La", 0.1912, 0.856, 0.0872], ["O", 0.9456, 0.1934, 0.5561], ["O", 0.4798, 0.5971, 0.5184], ["O", 0.6299, 0.2691, 0.0454], ["O", 0.3233, 0.3133, 0.8175], ["La", 0.8094, 0.7376, 0.7175], ["O", 0.6881, 0.5102, 0.4131], ["O", 0.6138, 0.3631, 0.7605], ["Si", 0.7966, 0.9553, 0.4197], ["O", 0.1534, 0.9281, 0.8888], ["O", 0.0688, 0.602, 0.2824], ["O", 0.2677, 0.4992, 0.3099], ["O", 0.6549, 0.7474, 0.5703], ["La", 0.0627, 0.8671, 0.5261], ["O", 0.7975, 0.7628, 0.9471], ["O", 0.3039, 0.4997, 0.9633], ["Si", 0.7174, 0.8892, 0.936], ["O", 0.4699, 0.1628, 0.1779], ["O", 0.3192, 0.0014, 0.1554], ["La", 0.1054, 0.4162, 0.4086], ["O", 0.3376, 0.1533, 0.9881], ["O", 0.0178, 0.0439, 0.0766], ["Si", 0.8275, 0.6753, 0.0575], ["O", 0.7026, 0.0519, 0.4658], ["O", 0.8567, 0.5817, 0.5664], ["O", 0.4011, 0.967, 0.621], ["Si", 0.6056, 0.2074, 0.1656], ["Si", 0.0738, 0.1743, 0.4925], ["La", 0.2869, 0.6387, 0.6114], ["Si", 0.5503, 0.6676, 0.6203], ["O", 0.7329, 0.8738, 0.3206], ["O", 0.1715, 0.269, 0.538], ["O", 0.5639, 0.1484, 0.6793], ["O", 0.1286, 0.2323, 0.9241], ["O", 0.351, 0.8081, 0.9788], ["La", 0.4481, 0.6406, 0.0607], ["O", 0.8582, 0.6449, 0.3488], ["O", 0.9258, 0.7412, 0.1458], ["O", 0.6284, 0.5887, 0.7152], ["Si", 0.9729, 0.5309, 0.6383], ["La", 0.3521, 0.1704, 0.5944], ["O", 0.8835, 0.2096, 0.7792], ["Si", 0.9687, 0.7028, 0.2793], ["Si", 0.1852, 0.5529, 0.2066], ["La", 0.8102, 0.2293, 0.3621], ["O", 0.0448, 0.2195, 0.3608], ["Si", 0.8793, 0.2703, 0.6569], ["Si", 0.3736, 0.9209, 0.4846], ["O", 0.7152, 0.6529, 0.1362], ["La", 0.9903, 0.068, 0.8701], ["O", 0.1206, 0.4515, 0.1321], ["O", 0.0216, 0.8184, 0.3329], ["Si", 0.8228, 0.534, 0.434], ["Si", 0.3359, 0.1402, 0.1309], ["O", 0.9023, 0.4227, 0.4094], ["O", 0.9516, 0.3933, 0.6572], ["O", 0.194, 0.7833, 0.7224], ["O", 0.0822, 0.7258, 0.9293], ["Si", 0.6097, 0.2777, 0.647], ["La", 0.4879, 0.4249, 0.3657], ["O", 0.2693, 0.8246, 0.4895], ["Si", 0.2593, 0.2016, 0.8799], ["O", 0.2696, 0.1051, 0.7769], ["La", 0.0578, 0.24, 0.1378], ["O", 0.4514, 0.741, 0.6913], ["Si", 0.3173, 0.4543, 0.8333], ["La", 0.7151, 0.436, 0.1047], ["O", 0.5952, 0.5197, 0.9362], ["La", 0.62, 0.6977, 0.3331], ["La", 0.6113, 0.9581, 0.614], ["La", 0.5144, 0.9553, 0.2382], ["O", 0.8924, 0.0321, 0.3491], ["O", 0.3598, 0.047, 0.4223], ["O", 0.8198, 0.9865, 0.9426], ["O", 0.2371, 0.6592, 0.1346], ["La", 0.0797, 0.5281, 0.9351], ["O", 0.9831, 0.8608, 0.7505], ["O", 0.9646, 0.5999, 0.7584], ["Si", 0.5715, 0.4899, 0.8035], ["O", 0.2093, 0.5076, 0.7595], ["O", 0.6672, 0.8763, 0.8042], ["O", 0.6385, 0.9009, 0.049], ["O", 0.6257, 0.302, 0.2722], ["La", 0.8435, 0.9708, 0.154], ["O", 0.0839, 0.5623, 0.5564], ["O", 0.1215, 0.0486, 0.5266], ["O", 0.7473, 0.2831, 0.5993], ["O", 0.535, 0.5248, 0.2124], ["O", 0.8475, 0.8854, 0.5335], ["O", 0.6836, 0.0962, 0.2041], ["O", 0.2495, 0.2265, 0.194], ["Si", 0.097, 0.8143, 0.8216], ["O", 0.4331, 0.5032, 0.7664], ["O", 0.5162, 0.3183, 0.548], ["O", 0.8682, 0.2936, 0.1823], ["O", 0.498, 0.8696, 0.439], ["O", 0.8816, 0.5541, 0.013]]}, "structure_after_r2scan": {"lattice_angstrom": [[11.19, 0.061, -0.355], [0.061, 12.096, -0.134], [-0.355, -0.134, 11.208]], "sites_fractional": [["O", 0.4483, 0.7953, 0.2028], ["La", 0.3741, 0.9004, 0.8161], ["La", 0.2519, 0.8397, 0.105], ["O", 0.9626, 0.2106, 0.5544], ["O", 0.4733, 0.6043, 0.5169], ["O", 0.6352, 0.2701, 0.0383], ["O", 0.3002, 0.3107, 0.7959], ["La", 0.8194, 0.727, 0.7329], ["O", 0.6719, 0.5275, 0.4126], ["O", 0.6278, 0.3604, 0.7493], ["Si", 0.7887, 0.9587, 0.4236], ["O", 0.1675, 0.9294, 0.8941], ["O", 0.0631, 0.6154, 0.2761], ["O", 0.2627, 0.5212, 0.3476], ["O", 0.6532, 0.7474, 0.5971], ["La", 0.0598, 0.896, 0.5295], ["O", 0.7581, 0.7539, 0.9443], ["O", 0.3145, 0.4808, 0.9603], ["Si", 0.6967, 0.8863, 0.9441], ["O", 0.4847, 0.1673, 0.186], ["O", 0.3451, 0.0118, 0.1185], ["La", 0.0891, 0.4121, 0.389], ["O", 0.3594, 0.1884, 0.9846], ["O", 0.9964, 0.0659, 0.0764], ["Si", 0.803, 0.6732, 0.0576], ["O", 0.683, 0.0486, 0.451], ["O", 0.8505, 0.5753, 0.5751], ["O", 0.409, 0.9608, 0.6189], ["Si", 0.6165, 0.2163, 0.1623], ["Si", 0.0865, 0.184, 0.4854], ["La", 0.2735, 0.6386, 0.5998], ["Si", 0.5462, 0.6661, 0.6305], ["O", 0.7299, 0.8753, 0.3193], ["O", 0.1883, 0.2772, 0.5187], ["O", 0.5752, 0.149, 0.6728], ["O", 0.1313, 0.2068, 0.9147], ["O", 0.3611, 0.7769, 0.9609], ["La", 0.458, 0.6219, 0.0456], ["O", 0.8509, 0.6424, 0.3535], ["O", 0.8972, 0.7451, 0.1521], ["O", 0.6263, 0.58, 0.719], ["Si", 0.9732, 0.5199, 0.645], ["La", 0.3567, 0.1581, 0.5859], ["O", 0.8857, 0.1987, 0.7737], ["Si", 0.9552, 0.7053, 0.2852], ["Si", 0.1883, 0.5587, 0.2244], ["La", 0.8175, 0.2264, 0.3606], ["O", 0.0404, 0.2134, 0.3491], ["Si", 0.8861, 0.2707, 0.6589], ["Si", 0.3761, 0.9116, 0.4802], ["O", 0.6893, 0.6406, 0.1294], ["La", 0.9859, 0.0549, 0.8717], ["O", 0.1305, 0.4485, 0.1582], ["O", 0.0055, 0.8153, 0.3485], ["Si", 0.8122, 0.5377, 0.4356], ["Si", 0.3507, 0.1462, 0.12], ["O", 0.8838, 0.4256, 0.4084], ["O", 0.9444, 0.3934, 0.6787], ["O", 0.1915, 0.7852, 0.7172], ["O", 0.0895, 0.7382, 0.9348], ["Si", 0.6152, 0.2714, 0.6375], ["La", 0.4847, 0.4335, 0.3725], ["O", 0.2632, 0.8283, 0.4815], ["Si", 0.2656, 0.1993, 0.8687], ["O", 0.2915, 0.1003, 0.7737], ["La", 0.0651, 0.2436, 0.1229], ["O", 0.441, 0.727, 0.7012], ["Si", 0.312, 0.4439, 0.8218], ["La", 0.7332, 0.4277, 0.1005], ["O", 0.5978, 0.5016, 0.9334], ["La", 0.596, 0.7055, 0.3323], ["La", 0.6249, 0.9613, 0.6232], ["La", 0.5292, 0.972, 0.2549], ["O", 0.8982, 0.0258, 0.3712], ["O", 0.3658, 0.0261, 0.4066], ["O", 0.8161, 0.9581, 0.9311], ["O", 0.2392, 0.6398, 0.1302], ["La", 0.0978, 0.5535, 0.9489], ["O", 0.9826, 0.8602, 0.7524], ["O", 0.9742, 0.5971, 0.7639], ["Si", 0.5736, 0.4773, 0.7942], ["O", 0.203, 0.5152, 0.7601], ["O", 0.6069, 0.8914, 0.8263], ["O", 0.649, 0.9101, 0.0733], ["O", 0.6371, 0.3155, 0.2664], ["La", 0.8531, 0.9667, 0.1597], ["O", 0.0763, 0.5378, 0.5525], ["O", 0.1398, 0.0671, 0.5276], ["O", 0.7518, 0.276, 0.5856], ["O", 0.4973, 0.5511, 0.2288], ["O", 0.8328, 0.9002, 0.5495], ["O", 0.7068, 0.1147, 0.2037], ["O", 0.2566, 0.2118, 0.1954], ["Si", 0.107, 0.8206, 0.826], ["O", 0.4298, 0.4821, 0.7534], ["O", 0.5113, 0.308, 0.538], ["O", 0.8832, 0.3141, 0.1805], ["O", 0.5042, 0.859, 0.4441], ["O", 0.8762, 0.5667, 0.0119]]}, "run_times": ["r²SCAN and HSE06 on the channel's crystal in our DFT code (8 atoms): 28 s on 16 vCPUs (AMD EPYC).", "melt, quench and vibrations of the glass with PET-MAD, 6 runs (99 atoms): 2,179 to 2,580 s each on 4 vCPUs (AMD EPYC).", "r²SCAN relaxation of the glass in our DFT code, 6 runs (99 atoms): 121 to 336 s each on 16 vCPUs (AMD EPYC, Intel Xeon).", "levels of the glass in our DFT code, once with HSE06 and twice with dielectric-dependent PBE0, 6 runs (99 atoms): 197 to 767 s each on 16 vCPUs (AMD EPYC, Intel Xeon).", "melt and quench of the insulator on the channel with PET-MAD, 10 runs (243 atoms): 645 to 1,238 s each on 16 vCPUs (AMD EPYC, Intel Xeon).", "r²SCAN relaxation of the stack in our DFT code, 10 runs (243 atoms): 267 to 390 s each on 16 vCPUs (AMD EPYC, Intel Xeon)."]}